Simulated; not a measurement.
{"formula": "ScAl3C3", "space_group": "P6_3/mmc", "property": "point defect", "of": {"defect": "C vacancy", "site": ["C", "4f", "1/3", "2/3", 0.0869]}, "method": {"name": "HSE06 supercell at one k-point, with the atoms held where r²SCAN left them after a search in PBEsol, and corrected for its size", "program": "VASP 6.6.1, with our DFT code for the band gap and the permittivities, and pydefect 0.10.1 for the correction", "known_error": "Seven anion vacancies' levels were 0.5 eV from measured ones on average."}, "notes": ["VASP then ran HSE06 on one of the defect's structures and on the perfect cell, with the atoms held. Those are the states that were stable in r²SCAN or might become so, and the hybrid hasn't tested any other charge. The valence-band top is the perfect cell's highest level, moved by r²SCAN's step from its k-point to the true top, and the gap of 0.7 eV is HSE06's by our DFT code.", "A shallow level's depth isn't the hybrid's own, since the model takes its mass and permittivity from the study in r²SCAN.", "The remaining notes are on the crystal's structure and ground state.", "In an intermetallic compound, boride, carbide or silicide of a transition metal, the gap in r²SCAN can be too wide as well as too narrow."], "caution": "Some of these results are doubtful; see the notes after them.", "structure": {"cell": {"a": 3.346, "c": 16.722}, "sites": [["Sc", "2a", 0, 0, 0], ["Al", "2c", "1/3", "2/3", 0.25], ["Al", "4f", "1/3", "2/3", 0.6295], ["C", "2d", "1/3", "2/3", 0.75], ["C", "4f", "1/3", "2/3", 0.0869]], "relaxed_in": "r²SCAN", "starting_structure": "a measured one from the Crystallography Open Database"}, "values": {"host_band_gap_eV": 0.74, "stable_charges": [2, 1, 0], "further_charges_may_be_stable": true, "transition_levels": [{"charges": "+2/+1", "above_valence_band_eV": 0.74, "below_conduction_band_eV": 0.0, "kind": "shallow donor"}, {"charges": "+1/0", "above_valence_band_eV": 0.74, "below_conduction_band_eV": 0.0, "kind": "shallow donor"}]}, "ground_state": {"method": "r²SCAN", "program": "our DFT code", "energy_above_hull_meV_per_atom": 0, "magnetic_order": "none"}, "notes_on_the_results": {"notes": ["Charges from +4 to +2 were calculated, in a supercell of 126 atoms whose images lie 10.0 Å apart. There, at one mean-value k-point, away from Γ, VASP relaxed six defect structures with PBEsol, and then, with r²SCAN, the best at each charge that the defect held. A relaxation stops, often at its first step in the second functional, once it is predicted to gain under 4 meV more in the first or 8 meV in the second, and that gain is counted. One that runs out of steps may have up to 50 meV left. The size correction (after Kumagai and Oba) uses a static permittivity of 22 to over 200 by axis. Of two sites it is on the one that is lowest at a charge of +4, by 0.86 eV in PBEsol. Its other charges were started only there, and on another site its levels may differ.", "As the Fermi level rises through the gap, the defect's charge goes from +2 to +1, then 0. (+2/+1) is shallow: no supercell had that charge, and a hydrogen-like model with a calculated band mass of 0.39 free-electron masses binds it by under 0.01 eV. (+1/0) is shallow: no supercell had that charge, and a hydrogen-like model with a calculated band mass of 0.39 free-electron masses binds it by under 0.01 eV. No negative state was found to be stable in the gap.", "Counting from the valence-band top, the study from r²SCAN's energies, in the same gap, has (+2/+1) shallow, under 0.01 eV from the conduction-band bottom by a hydrogen-like model; (+1/0) shallow, under 0.01 eV from the conduction-band bottom by a hydrogen-like model.", "At a charge of +2, its 3 nearest Al (at first 2.06 Å away) move about 0.1 Å outwards, and its 3 nearest Sc (at first 2.42 Å away) move about 0.15 Å outwards.", "No run was made at a charge of +1 and 0, so a deeper state there isn't ruled out. No run was made at a negative charge, since the search stops where PBEsol shows no level of the defect's own for more electrons, so such a state isn't ruled out."]}, "run_times": {"this_property": ["Our DFT code, r²SCAN single point (14 atoms, 98 k-points): 6 s on 4 vCPUs (AMD EPYC).", "Our DFT code, HSE06 single point (14 atoms, 128 k-points): 22 s on 16 vCPUs (AMD EPYC).", "Our DFT code, r²SCAN single point with band energies (14 atoms, 162 k-points, bands at 4 k-points): 6 s on 4 vCPUs (AMD EPYC).", "Our DFT code, r²SCAN DFPT Γ-point phonons, permittivity and Born charges with their ground state (14 atoms, 128 k-points, 363-point k-mesh for the density and further k-points of its own for the field's response): 25 s on 16 vCPUs (AMD EPYC).", "Our DFT code, r²SCAN DFPT Γ-point phonons with their ground state (14 atoms, 507 k-points): 32 s on 16 vCPUs (AMD EPYC).", "pydefect, finite-size charge corrections, 8 runs: 3 to 6 s each on 4 vCPUs (AMD EPYC), summing to 32 s.", "Its runs, timed or not, include those on the perfect crystal, and the semilocal search for the defect's structures."]}}